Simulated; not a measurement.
{"formula": "La2Pd4Pt2Si", "space_group": "I4/mmm", "property": "relaxed structure and formation energy", "method": {"name": "r²SCAN", "program": "our DFT code", "known_error": "On alloys and other crystals with few anions or none in our tests, it missed measured formation enthalpies by 0.05 eV per atom and volumes by 1.5% on average. Its competing phases and elements may have used any of our builds. Put on one zero, their energies agreed within 0.13 meV per atom in nine of ten, but about one magnetic run in fifty ended in another state."}, "notes": ["A learned potential took the relaxation's first steps, and DFT finished it. No distortion of lower symmetry was looked for, except any that an order of spins or orbitals brings, so the crystal may be unstable against one.", "The values with spin–orbit coupling rest on a further run, with no atom moved. All the others leave it out. In our tests on six compounds, our DFT code and VASP differed by 0.01 eV per atom on average in the coupling's effect on the formation energy.", "The hull is built from a list of measured and predicted phases of these elements, in the same method. Most of those were relaxed by a learned potential and then loosely by DFT, which in a few left the potential's cell as it was.", "In our tests the cohesive energies of 22 transition metals missed by 0.4 eV per atom on average, and a compound carries its elements' errors in proportion.", "The states at the Fermi level are averaged over about 0.1 eV.", "The formation energy is relative to double hcp La, fcc Pd (ferromagnetic in r²SCAN, unlike the real metal; the moments lower that metal by about 10 meV per Pd atom), fcc Pt and diamond Si.", "Our list of phases has no other structure of this formula, so none was compared."], "structure": {"cell": {"a": 6.218, "c": 8.792}, "sites": [["La", "4d", 0, 0.5, 0.25], ["Pd", "8h", 0.2736, 0.2736, 0], ["Pt", "4e", 0, 0, 0.2669], ["Si", "2a", 0, 0, 0]], "relaxed_in": "r²SCAN", "before_relaxation": {"source": "a calculated one from the Alexandria database", "space_group": "I4/mmm", "cell": {"a": 6.242, "c": 8.873}, "sites": [["La", "4d", 0, 0.5, 0.25], ["Pd", "8h", 0.273, 0.273, 0], ["Pt", "4e", 0, 0, 0.2663], ["Si", "2a", 0, 0, 0]]}}, "values": {"formation_energy_eV_per_atom": -0.955, "energy_above_hull_meV_per_atom": 35, "cohesive_energy_eV_per_atom": 5.43, "band_gap_eV": 0.0, "states_at_fermi_level_per_eV_per_atom": 0.37, "unenhanced_sommerfeld_coefficient_mJ_per_K2_per_mol_of_atoms": 0.88, "density_g_per_cm3": 10.96, "volume_Å3_per_atom": 18.89, "magnetic_order": "none", "formation_energy_with_spin_orbit_eV_per_atom": -0.934, "band_gap_with_spin_orbit_eV": 0.0, "states_at_fermi_level_with_spin_orbit_per_eV_per_atom": 0.4, "dimensions_of_bonding": 3, "is_polar": false, "nearest_neighbours_Å": {"Pt–Si": 2.35, "Pd–Si": 2.41, "La–Pt": 3.11}, "neighbours": {"La": "4 Pt at 3.11 Å and 8 Pd at 3.12 Å [cuboctahedron]", "Pd": "1 Si at 2.41 Å, 2 Pd at 2.82 Å, 2 Pt at 2.86 Å and 4 La at 3.12 Å", "Pt": "1 Si at 2.35 Å, 4 Pd at 2.86 Å and 4 La at 3.11 Å", "Si": "2 Pt at 2.35 Å and 4 Pd at 2.41 Å"}, "shortest_distances_of_other_pairs_Å": {"La–Si": 3.81}, "lowest_mixture_of_other_formulas": [{"formula": "La4Pd12Si", "space_group": "Im-3m", "share_of_atoms": 0.63, "formation_energy_eV_per_atom": -0.882, "structure_is_by_analogy": true}, {"formula": "LaPt3Si", "space_group": "P4mm", "share_of_atoms": 0.37, "formation_energy_eV_per_atom": -1.175, "structure_is_from": "the Materials Project"}], "energy_above_that_mixture_meV_per_atom": 35}, "notes_on_the_results": {"notes": ["No lower state came from starting with parallel or opposed spins."]}, "run_times": {"relaxation_and_ground_state": ["The learned potential PET-MAD, first guess at the structure, which DFT may not use (9 atoms): 14 s on 4 vCPUs (AMD EPYC).", "Our DFT code, r²SCAN single point, 9 runs: from 9 s (9 atoms, 192 k-points, light settings) to 27 s (18 atoms, 96 k-points, spin-polarised, light settings) on 4 vCPUs (AMD EPYC), summing to 2.5 min.", "Our DFT code, r²SCAN single point, 2 runs (18 atoms, 96 k-points, spin-polarised, light settings): 13 to 14 s each on 16 vCPUs (AMD EPYC).", "Our DFT code, r²SCAN relaxation (9 atoms, 6×6×6 k-mesh, 5 steps): 19 s on 4 vCPUs (AMD EPYC).", "Our DFT code, r²SCAN single point with band energies (9 atoms, 7×7×7 k-mesh, bands at 145 k-points): 11 s on 16 vCPUs (AMD EPYC).", "Our DFT code, r²SCAN single point with density of states (9 atoms, 5×5×5 k-mesh, 10×10×10 k-mesh for the density of states): 17 s on 4 vCPUs (AMD EPYC).", "Our DFT code, r²SCAN+SOC single point with density of states (9 atoms, 5×5×5 k-mesh, 10×10×10 k-mesh for the density of states): 18 s on 16 vCPUs (AMD EPYC).", "Together these used 28 vCPU-minutes."]}}